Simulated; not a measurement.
{"formula": "InGaP2", "space_group": "I-42d", "property": "point defect", "of": {"defect": "Sn on In's site"}, "method": {"name": "r²SCAN supercell at one k-point, searched from several starting structures in PBEsol, corrected for its size, and set against HSE06's band edges", "program": "VASP 6.6.1, with our DFT code for the band edges and the permittivity, and pydefect 0.10.1 for the correction", "known_error": "Twenty donors' levels were 0.15 eV from measured ones on average, but the seven deeper than 0.1 eV were 0.4 off and the worst 1.4; formation energies were 0.5 eV off for Schottky and Frenkel pairs, nearly all in halides, and a like calculation of neutral oxygen vacancies was 0.8 eV off."}, "notes": ["Charges from +1 to −1 were calculated, in a supercell of 48 atoms whose images lie 10.6 Å apart. There, at one mean-value k-point, away from Γ, VASP relaxed eight defect structures with PBEsol, and then, with r²SCAN, the best at each charge that the defect held. A relaxation stops, often at its first step in the second functional, once it is predicted to gain under 4 meV more in the first or 8 meV in the second, and that gain is counted. One that runs out of steps may have up to 50 meV left. The size correction (after Kumagai and Oba) uses a static permittivity of 12.1 to 12.2 by axis.", "Only the nearest neighbours are listed, so longer bonds may be left out.", "The remaining notes are on the crystal's structure and ground state.", "The gap in r²SCAN is typically 20 to 30% too narrow, by our tests."], "caution": "Some of these results are doubtful; see the notes after them.", "structure": {"cell": {"a": 5.69, "c": 11.279}, "sites": [["In", "4a", 0, 0, 0], ["Ga", "4b", 0, 0, 0.5], ["P", "8d", 0.2771, 0.25, 0.125]], "relaxed_in": "r²SCAN", "starting_structure": "a calculated one from the Alexandria database"}, "values": {"host_band_gap_eV": 1.97, "stable_charges": [1, 0], "further_charges_may_be_stable": true, "transition_levels": [{"charges": "+1/0", "above_valence_band_eV": null, "below_conduction_band_eV": null}], "formation_energy_with_fermi_level_at_valence_band_top_eV": {"+1": -0.78, "0": null, "-1": 3.17}, "formation_energy_with_fermi_level_in_mid_gap_eV": 0.2, "growth_for_these_energies": {"favours_the_defect": "most", "chemical_potentials_from_elements_at_0_K_eV": {"Sn": 0.0, "In": -0.65}, "in_equilibrium_with": ["the phases into which the crystal would decompose, in its place", "solid GaP from the Materials Project", "solid SnP from our own calculations"]}, "unpaired_electrons": {"+1": 0, "0": 1}}, "ground_state": {"method": "r²SCAN", "program": "our DFT code", "energy_above_hull_meV_per_atom": 12, "magnetic_order": "none"}, "notes_on_the_results": {"notes": ["Aligned by the mean electrostatic potential, HSE06's valence-band top lies 0.25 eV below r²SCAN's, and its conduction-band bottom 0.13 eV above r²SCAN's, whose gap is 1.59 eV with the supercell's settings. Unless it is said below, a deep level stays put while those edges move, so its depth changes by that edge's shift.", "It isn't known whether the defect can turn negative.", "At a charge of +1, it has 4 P at 2.53 Å, where In had 4 P at 2.55 Å. At a charge of 0 the defect has the localised electron. 30% of its orbital is on one Sn, with 42% in all on four P nearby. The Sn's 4 bonds to P, of 2.53 Å, lengthen by 0.09 Å.", "At a charge of −1 it or the atoms near it can rearrange, but the best such structure that was found misses being stable by 0.24 eV where it comes nearest: it has 4 P at 2.65 to 2.80 Å, where In had 4 P at 2.55 Å, and lies 0.6 Å off the site.", "These energies put the crystal 12 meV per atom above its competing phases of other formulas, which is within the functional's error, so it is taken as level with them, which narrows the chemical potentials' range or fixes them.", "The following capture's numbers are only for information, and aren't settled, since the energy of one of its two charges isn't. At a charge of 0 the defect can capture a hole from the valence-band top, which frees 1.76 eV. The atoms then move, by 2.0 amu^½ Å in mass-weighted distance, and give 0.29 eV to phonons, so the emission peaks at 1.47 eV. Of that relaxation, 0.05 eV is the correction for the cell's size, mostly for the ions' polarisation beyond it. The motion and its forces are only those within the cell. By the forces that set off that motion, the phonons' mean energy is 34 meV, and so the Huang–Rhys factor is 8.5. That makes the band 0.23 eV wide at half its height in the cold, and 0.31 eV at 300 K. The two states' parabolas cross 1.9 eV up, which is the classical barrier to capture without light. Any error in HSE06's gap passes into these energies.", "At a charge of 0 the electron is loosely trapped. In our tests such ones came out up to 1.1 eV deeper than in HSE06, so that charge's energy and levels aren't settled.", "These numbers aren't settled, and are only for information. With the Fermi level at the valence-band top, the formation energy came out at 0.97 eV at a charge of 0. A localised carrier's energy is from an orbital of the distorted cell without it, and moves with its band edge from r²SCAN to HSE06. Counted from the valence-band top, the runs put the level (+1/0) at 1.76 eV.", "With the Fermi level less than 0.78 eV above the valence-band top its energy is below zero, so it would form until it had pushed the Fermi level back.", "The remaining notes are on the crystal's structure and ground state.", "Learned potentials relaxed some other structures of this formula and put them higher, and DFT didn't calculate them, so one may still be lower."]}, "run_times": {"this_property": ["Our DFT code, r²SCAN single point (8 atoms, 75 k-points): 7 s on 4 vCPUs (AMD EPYC).", "Our DFT code, HSE06 single point with band energies (8 atoms, 75 k-points, bands at 3 k-points): 41 s on 16 vCPUs (Intel Xeon).", "Our DFT code, r²SCAN single point with band energies (8 atoms, 5×5×5 k-mesh, bands at 4 k-points): 5 s on 4 vCPUs (AMD EPYC).", "Our DFT code, r²SCAN DFPT Γ-point phonons, permittivity and Born charges with their ground state (8 atoms, 75 k-points, 8×8×8 k-mesh for the density and further k-points of its own for the field's response): 34 s on 16 vCPUs (AMD EPYC).", "pydefect, finite-size charge corrections, 10 runs: 2 s each on 4 vCPUs (Intel Xeon), summing to 20 s.", "Its runs, timed or not, include those on the perfect crystal, and any on an element, but not those behind its hull of competing phases."]}}